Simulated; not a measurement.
{"formula": "RbNdMo2O8", "space_group": "Pbcn", "property": "point defect", "of": {"defect": "Nd vacancy"}, "method": {"name": "HSE06 supercell at one k-point, with the atoms held where r²SCAN left them after a search in PBEsol, and corrected for its size", "program": "VASP 6.6.1, with our DFT code for the band gap and the permittivities, and pydefect 0.10.1 for the correction"}, "notes": ["The remaining notes are on the crystal's structure and ground state.", "Nd is calculated as trivalent, with its 4f electrons held in the core, so their moment and levels are left out. Its PAW file is pslibrary's, regenerated with an added f projector that was set by agreement with VASP.", "The gap in r²SCAN is usually too narrow, but the 4f levels that are left out, above all Pr's and Tb's, can really lie inside a wide gap, and make the real one narrower still."], "caution": "Some of these results are doubtful; see the notes after them.", "values": {"stable_charges": null, "transition_levels": null}, "structure": {"cell": {"a": 5.184, "b": 19.056, "c": 8.261}, "sites": [["Rb", "4c", 0, 0.2299, 0.25], ["Nd", "4c", 0, 0.9933, 0.25], ["Mo", "8d", 0.0197, 0.3995, 0.5158], ["O", "8d", 0.1034, 0.3156, 0.9748], ["O", "8d", 0.2348, 0.4091, 0.683], ["O", "8d", 0.2205, 0.4015, 0.3431], ["O", "8d", 0.2452, 0.4629, 0.0011]], "relaxed_in": "r²SCAN", "starting_structure": "a measured one from the Crystallography Open Database"}, "ground_state": {"method": "r²SCAN", "program": "our DFT code", "energy_above_hull_meV_per_atom": 0, "magnetic_order_without_4f_moments": "none"}, "notes_on_the_results": {"notes": ["Charges from +1 to −3 were calculated, in a supercell of 96 atoms whose images lie 9.8 Å apart. There, at one mean-value k-point, away from Γ, VASP relaxed 48 defect structures with PBEsol, and then, with r²SCAN, the best at each charge that the defect held. A relaxation stops, often at its first step in the second functional, once it is predicted to gain under 4 meV more in the first or 8 meV in the second, and that gain is counted. One that runs out of steps may have up to 50 meV left. The size correction (after Kumagai and Oba) uses a static permittivity taken as 6.3 to 10.4 by axis. In our DFT code's perturbation theory with r²SCAN a polar vibration is too near zero in frequency to fix the permittivity, and that vibration is taken as real and very soft.", "VASP then ran HSE06 on five of the defect's structures and on the perfect cell, with the atoms held. Those are the states that were stable in r²SCAN or might become so, and the hybrid hasn't tested any other charge. The valence-band top is the perfect cell's highest level, moved by r²SCAN's step from its k-point to the true top, and the gap of 5.1 eV is HSE06's by our DFT code. The 4f electrons of Nd are held in the core, so any band edge, level or trapping that they would bring is left out.", "Its levels in HSE06 aren't settled, since not every run finished soundly.", "Counting from the valence-band top, the study from r²SCAN's energies, in the same gap, has (+1/0) at 0.83 eV; (0/−1) at 2.23 eV; (−1/−2) at 2.51 eV; (−2/−3) at 2.54 eV.", "These further numbers aren't settled. By HSE06's own states, at 0, −1, −2 and −3, (0/−1) lies 2.36 eV above the valence-band top, and (−1/−3) lies 2.53 eV above the valence-band top."], "on_the_method": {"known_error": "This sort of defect wasn't checked systematically, but donors' levels deeper than 0.1 eV were 0.3 eV from measured ones on average, and anion vacancies' 0.5 eV."}}, "run_times": {"this_property": ["Our DFT code, r²SCAN single point (48 atoms, 12 k-points): 31 s on 4 vCPUs (AMD EPYC).", "Our DFT code, HSE06 single point with band energies (48 atoms, 8 k-points, bands at 1 k-point): 2.8 min on 32 vCPUs (AMD EPYC).", "Our DFT code, r²SCAN single point with band energies (48 atoms, 24 k-points, bands at 4 k-points): 17 s on 16 vCPUs (AMD EPYC).", "Our DFT code, r²SCAN DFPT Γ-point phonons, permittivity and Born charges with their ground state (48 atoms, 12 k-points): 29 min on 16 vCPUs (AMD EPYC).", "pydefect, finite-size charge corrections, 52 runs: 2 to 4 s each on 4 vCPUs, summing to 2.1 min.", "Its runs, timed or not, include those on the perfect crystal, and the semilocal search for the defect's structures."]}}